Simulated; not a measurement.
{"formula": "TaB", "space_group": "Cmcm", "property": "orbital make-up of the electronic states", "method": {"name": "r²SCAN, with Löwdin's projections of the states", "program": "our DFT code", "known_error": "In our tests on 61 crystals, our DFT code and VASP agreed within 0.05 eV on a centre and 1 point on a share nine times in ten, but another choice of orbitals often changes a share by 10 to 60% of itself, and typically moves a centre by 0.1 eV, or by 0.3 for an early metal's d and 0.7 for a metal's p."}, "notes": ["Our DFT code projects the states on free atoms' orbitals, made orthogonal by Löwdin's method, and our own script averages over energy, so counts and shares are approximate.", "A shell's centre is the mean energy of the middle 80% of its filled states, over all its element's atoms, and its marks are the means around their 10% and 90% points. Its count includes its share of the bonds, so a formally empty shell has one too.", "Energies are from the Fermi level, and states are counted down to −17 eV. A shell may have gaps between its marks, so its centre is a mean and needn't be a level. Weight in a distant band can pull a mark far out, and the centre too.", "Densities of states are of both spins, and are converged to about 5%, except beside narrow peaks and in dips. Those at the Fermi level are averaged over about 0.1 eV, so beside a steep edge they take in its tail.", "The rest of the states lies in shells that aren't named, such as most elements' outer s, or in no orbital, as between the atoms. Most metals' empty p shells aren't projected on, so their neighbours' counts and shares take in part of that weight.", "These states are calculated without spin–orbit coupling, which would split Ta 5d."], "values": {"filled_shells": {"Ta 5d": {"electrons_per_atom": 3.9, "centre_eV": -3.53, "lower_mark_eV": -7.8, "upper_mark_eV": -1.2}, "B 2p": {"electrons_per_atom": 2.5, "centre_eV": -4.96, "lower_mark_eV": -9.2, "upper_mark_eV": -2.5}}, "states_at_the_fermi_level_per_eV_per_atom": 0.2, "mean_states_per_eV_per_atom_in_ranges_from_the_fermi_level": {"−1.5 to 0 eV": 0.22, "−0.3 to 0 eV": 0.16, "0 to 0.3 eV": 0.23, "0 to 1.5 eV": 0.3}, "shares_at_the_fermi_level_percent": {"Ta 5d": 85, "B 2p": 11, "the rest": 4}, "states_at_the_fermi_level_per_eV_per_atom_of_its_element": {"Ta 5d": 0.35, "B 2p": 0.043}}, "structure": {"cell": {"a": 3.279, "b": 8.683, "c": 3.155}, "sites": [["Ta", "4c", 0, 0.1455, 0.25], ["B", "4c", 0, 0.44, 0.25]], "relaxed_in": "r²SCAN", "starting_structure": "a measured one from the Crystallography Open Database"}, "ground_state": {"method": "r²SCAN", "program": "our DFT code", "energy_above_hull_meV_per_atom": 0, "magnetic_order": "none"}, "notes_on_the_results": {"notes": ["Within 1.5 eV of the Fermi level the density of states, per eV and atom and averaged over about 0.1 eV, is highest (0.39) at the upper end of that range. Within 1.5 eV of the Fermi level it is lowest (0.13) at −0.30 eV."]}, "run_times": {"this_property": ["Our DFT code, r²SCAN single point with density of states (4 atoms, 1,584 k-points, 21×21×21 k-mesh for the density of states): 10 s on 16 vCPUs (Intel Xeon)."]}}